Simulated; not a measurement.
{"formula": "Cs4K3NaBr8", "space_group": "R-3m", "property": "spin–orbit splittings at the band edges", "method": {"name": "r²SCAN with spin–orbit coupling", "program": "dft", "known_error": "In our tests on 11 semiconductors with no atom heavier than tellurium, r²SCAN's split-off energies were typically 5% under the measured ones (in Carrier and Wei, arXiv:cond-mat/0403409), while its gaps are usually too narrow, and its spin splittings have had only one test against measurement (Sakano et al., arXiv:1205.3005)."}, "notes": ["The bands, and so the gap, were made self-consistent with spin–orbit coupling, with no atom moved.", "The crystal has an inversion, which with time reversal keeps every level twofold, so no band's spins are split.", "The remaining notes are on the crystal's structure and ground state.", "The gap of a halide in r²SCAN+rVV10 is typically 25 to 35% too narrow, by our tests."], "caution": "Some of these results are doubtful; see the notes after them.", "structure": {"cell": {"a": 9.511, "c": 24.071}, "sites": [["Cs", "3a", 0, 0, 0], ["Cs", "9e", 0.5, 0, 0], ["K", "9d", 0.5, 0, 0.5], ["Na", "3b", 0, 0, 0.5], ["Br", "6c", 0, 0, 0.2402], ["Br", "18h", 0.1607, 0.8393, 0.5713]], "relaxed_in": "r²SCAN+rVV10", "starting_structure": "a calculated one from the Alexandria database"}, "values": {"r²SCAN_gap_without_the_coupling_eV": 4.87, "r²SCAN_gap_with_the_coupling_eV": 4.71, "valence_top_at": "Γ", "conduction_bottom_at": "Γ", "valence_spin_splitting_meV": 0, "valence_spin_splitting_coefficient_α_eV_Å": 0, "conduction_spin_splitting_meV": 0, "conduction_spin_splitting_coefficient_α_eV_Å": 0}, "ground_state": {"method": "r²SCAN+rVV10", "program": "dft", "energy_above_hull_meV_per_atom": 45, "magnetic_order": "none"}, "notes_on_the_results": {"notes": ["Without the coupling, the valence edge at Γ has three levels within 38 meV. With it, the second pair of levels there lies 33 meV lower than the first, and the third 159 meV lower. The closest fit to one threefold level has a split-off energy of 139 meV. That doesn't count as a value, since without the coupling another level lies only 114 meV beyond them, and may be among those pairs.", "Without the coupling, the conduction edge isn't a threefold level that lies clear of the other bands, so it gets no split-off energy."]}, "run_times": {"this_property": ["r²SCAN single point, 2 runs (16 atoms): 10 s (16 k-points) and 22 s (4×4×4 k-mesh) on 4 vCPUs.", "r²SCAN single point with band energies (16 atoms, 16 k-points, bands at 26 k-points): 9 s on 16 vCPUs (Intel Xeon).", "r²SCAN single point with band energies (16 atoms, 16 k-points, bands at 3 k-points): 7 s on 4 vCPUs (AMD EPYC).", "r²SCAN+SOC single point with band energies (16 atoms, 16 k-points, with a search for the band edges over many further k-points): 14 s on 16 vCPUs (Intel Xeon).", "Together these used 8.7 vCPU-minutes."]}}